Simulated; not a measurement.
{"property": "adsorption energy", "adsorbate": "NEt3", "adsorbate_name": "triethylamine", "adsorbate_formula": "C6H15N", "surface": "bare α-MoO₃(010)", "series": ["Adsorption of NEt3 on bare oxides, changing the oxide"], "definition": "The energy of the slab with one adsorbate, less those of the relaxed clean slab and the free adsorbate, so that a negative one means binding. It has no zero-point, thermal or spin–orbit term.", "method": "Plane-wave PAW DFT, with a dipole correction and Gaussian smearing of 0.01 eV, extrapolated to none. r²SCAN+rVV10 relaxed the slabs at a cutoff of 570 eV with a shifted 2×2 mesh. rev-vdW-DF2, RPBE-D3 and HSE06-D3 are self-consistent single points on those structures, at 510 eV. D3 is the dftd3 library's, with zero damping for RPBE and Becke–Johnson damping for HSE06. The free adsorbate is in a box, at Γ, relaxed from a conformer that the learned potential OrbMol chose. The DFT code's cutoffs are the middle of a smooth edge, and its single points have its search for lower electronic states. Its runs with the adsorbate are spin-polarised, with a free moment. This state may have a partly filled band, so it and the clean slab also had single points with a shifted 4×4 mesh. Those move its energy in r²SCAN+rVV10 only by 0.04 eV (5% of the first value), and the first mesh's values are kept.", "slab": "The slab was cut from the bulk crystal, with one double layer of octahedra, of which the lower Mo and two in three of their O are held. Its cell has 54 O and 18 Mo, and one adsorbate on one side, which is 0.77 per nm².", "search": "The learned potential PET-MAD with D3 and another learned potential proposed poses from 240 starts and 48 further moves. DFT took a few steps in 10 trials, and went on to relax 4. The search was for the whole molecule, and didn't look for its reactions, whose products may lie much lower. Starts were put in contact, so a barrier may lie between the gas and a structure here.", "known_errors": "Against 25 measured energies of small molecules on bare MgO, TiO₂ and ZnO, r²SCAN+rVV10 passed our check. It missed them by 0.12 eV on average (20% of their mean), always binding too strongly, and changes between like cases by 0.08 eV (23%). The other methods' errors in the energies were 9% in rev-vdW-DF2, 17% in RPBE-D3, 24% in HSE06-D3 and 19% in ωB97M-V. In 76 adsorptions of molecules on silicon and, less often, its oxide and nitride, mostly weak ones, the mean differences from our values corrected to CCSD(T) were 8% (0.05 eV) for r²SCAN+rVV10, 10% for rev-vdW-DF2, 12% for ωB97M-V, 15% for RPBE-D3 and 17% for HSE06-D3. In 70 random cases, two searches that were at least as thorough as this one differed by over 0.05 eV in five (by up to 1.2 eV, or about 50%), and in a sixth only one of them found a minimum with the molecule whole. So a lower structure is missed in a few per cent or more. In 25 cases, 1.3 to 2 times the area moved the energy by 0.02 eV on average (1%), and 0.19 at most. In 27 cases on nine crystalline faces, a slab half as thick again moved it by 0.01 eV on average (1%) and 0.08 at most, but on rutile TiO₂(110) the thickness moved it by up to 0.3 eV (12%).", "notes": ["The face's indices are those of the setting Pbnm. The slab is one sheet, which is too thin for a step that removes Mo."], "doubts": ["Some of these results are doubtful; see the notes after them."], "adsorption_energy_eV": {"r²SCAN+rVV10": -0.79, "rev-vdW-DF2": -0.76, "RPBE-D3": -0.7, "HSE06-D3": -0.43}, "agreement": "The 4 functionals agree on the sign. They span 0.36 eV, or 46% of r²SCAN+rVV10's value.", "log10_of_the_desorption_rate_per_s": {"about": "Only an estimate, which takes the binding energy for the barrier. Its prefactor of 1e16 per second is assumed, and could be off by two or three powers of ten. Each 0.1 eV of error in the energy is about another, and r²SCAN+rVV10 mostly binds too strongly, so the true rate is probably higher, and may lie outside the range. A reaction may come first.", "150 °C": {"r²SCAN+rVV10": 7, "range_over_the_functionals": [7, 11]}, "300 °C": {"r²SCAN+rVV10": 9, "range_over_the_functionals": [9, 12]}}, "in_r²SCAN+rVV10": {"geometry": {"about": "A bond here is a distance within 0.4 Å of the sum of two covalent radii, or 0.3 Å with H.", "binding": "No atom of it is within bonding distance of the surface, and it has no ordinary hydrogen bond.", "pair_that_comes_nearest_to_a_bond_ang": {"adsorbate H to surface O": 2.32}, "height_of_its_lowest_C_over_the_outermost_O_ang": 1.84, "its_most_changed_bonds_free_and_adsorbed_ang": {"C–N": [[1.462, 1.444], [1.461, 1.443], [1.461, 1.443]], "C–H": [[1.106, 1.093], [1.107, 1.097], [1.106, 1.1], [1.092, 1.089]], "C–C": [[1.52, 1.53], [1.519, 1.527], [1.52, 1.524]]}, "largest_move_in_the_slab_but_for_H_ang": {"O": 0.04}, "shortest_distance_to_its_periodic_images_ang": 5.61}, "parts_of_the_energy_eV": {"straining_the_slab": 0.1, "straining_the_adsorbate": 0.29, "between_its_periodic_images_without_the_slab": 0.0, "joining_the_two_in_those_shapes": -1.18}, "rVV10's_term_within_the_whole_eV": -0.33, "bader_charges_e": {"net_on_the_adsorbate's_atoms": 0.65}, "dipole_of_the_free_adsorbate_debye": 0.47, "shift_of_the_vacuum_level_on_adsorption_eV": -1.87, "moments_muB": {"free_adsorbate": 0.0, "clean_slab": 0.0, "slab_with_the_adsorbate": 0.0, "of_which_on_the_adsorbate_by_hirshfeld": 0.64, "largest_on_an_atom_of_the_slab": {"Mo": -0.08}}, "structure": {"about": "In Å, from the slab's nearest atom, with z along the outward normal.", "cell_ang": [[11.036, 0.0, 0.0], [0.0, 11.71, 0.0], [0.0, 0.0, 27.0]], "adsorbate": ["C -2.50 0.40 4.25", "C -2.53 0.17 2.74", "N -2.79 -1.21 2.40", "C -4.13 -1.73 2.45", "C -4.29 -2.90 3.41", "C -1.73 -2.03 1.84", "C -0.49 -2.10 2.73", "H -3.45 0.11 4.70", "H -2.33 1.45 4.45", "H -1.71 -0.18 4.72", "H -3.31 0.78 2.29", "H -1.58 0.46 2.28", "H -4.41 -2.05 1.44", "H -4.80 -0.90 2.72", "H -3.65 -3.73 3.12", "H -5.32 -3.25 3.38", "H -4.05 -2.60 4.43", "H -1.45 -1.59 0.87", "H -2.13 -3.02 1.65", "H 0.25 -2.72 2.23", "H -0.73 -2.54 3.70", "H -0.05 -1.11 2.88"], "nearest_atoms_of_the_slab": ["O 0.00 0.00 0.00", "O -3.68 -3.93 0.01", "O -3.69 -0.01 -0.01", "O 0.00 -3.92 0.00", "O 0.00 -2.01 -1.87", "O -3.66 -2.02 -1.86", "Mo 0.01 0.15 -1.67", "O -1.83 -0.13 -2.21", "Mo -3.67 -3.77 -1.67", "Mo 0.01 -3.76 -1.67", "O -7.33 -3.91 0.01", "O -7.32 -0.03 0.01", "Mo -3.67 0.14 -1.69", "O -3.66 3.88 0.00"]}}, "orbital_levels_from_the_vacuum_eV": {"about": "A thin slab's edges differ from a thick crystal's, and may be those of either face. An empty level within 1.2 eV of the vacuum is left out.", "r²SCAN+rVV10": {"clean_slab_over_the_whole_zone": {"highest_filled": -8.9, "lowest_empty": -6.58}, "free_adsorbate": {"highest_filled": -5.05}, "clean_slab_on_the_mesh": {"highest_filled": -9.01, "lowest_empty": -6.4}, "with_the_adsorbate_on_the_mesh": {"highest_filled": -4.75, "lowest_empty": -4.71, "shares_of_those_on_the_adsorbate": [0.3, 0.67]}}, "HSE06": {"clean_slab_over_the_whole_zone": {"highest_filled": -9.62, "lowest_empty": -6.35}, "free_adsorbate": {"highest_filled": -5.77}, "clean_slab_on_the_mesh": {"highest_filled": -9.74, "lowest_empty": -6.15}, "with_the_adsorbate_on_the_mesh": {"highest_filled": -4.71, "lowest_empty": -4.6, "shares_of_those_on_the_adsorbate": [0.31, 0.66]}}}, "notes_on_the_results": {"doubts": ["In HSE06, the DFT code gave the warning gap_may_close for the slab with the adsorbate.", "With the adsorbate the slab has little or no gap in r²SCAN+rVV10, so the energy may depend more than usual on the cell, the mesh and the functional."]}, "runs_below": "They are those on the slab with its adsorbate, and any that ran out of memory. The references' had like inputs, and are left out with their warnings. The first steps were stopped after six on purpose, which the DFT code can call a failure.", "run_times": ["relaxations with a learned potential, and not DFT (94 atoms): 42 s on one shared H100.", "search for poses with the learned potential PET-MAD-S 1.6.0 and D3 (94 atoms): 1,345 s on 16 vCPUs (AMD EPYC).", "r²SCAN+rVV10 first steps from several poses in the DFT code, 3 runs (94 atoms): 594 to 1,115 s each on 8 vCPUs (Intel Xeon).", "r²SCAN+rVV10 relaxation, 6 runs (94 atoms): 253 to 1,537 s each on 8 vCPUs (AMD EPYC, Intel Xeon).", "r²SCAN+rVV10 single point, 4 runs (94 atoms): 857 to 1,750 s each on 8 vCPUs (AMD EPYC, Intel Xeon).", "run in the DFT code that needed more memory, 2 runs: 1,308 to 2,115 s each on 8 vCPUs (Intel Xeon).", "r²SCAN+rVV10 single point, 2 runs (94 atoms): 415 to 618 s each on 16 vCPUs (AMD EPYC).", "rev-vdW-DF2 and RPBE single points (94 atoms): 889 s on 8 vCPUs (Intel Xeon).", "run in the DFT code that needed more memory: 3,570 s on 16 vCPUs (Intel Xeon).", "HSE06 single point (94 atoms): 1,378 s on 32 vCPUs (Intel Xeon).", "r²SCAN+rVV10 single point (94 atoms): 300 s on 32 vCPUs (AMD EPYC)."]}